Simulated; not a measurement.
{"formula": "C5H7N5O2S", "space_group": "P2_1/c", "property": "relaxed structure and formation energy", "method": {"name": "r²SCAN+rVV10", "program": "dft", "known_error": "On molecular and organic crystals with hydrogen in our tests, none with a Hubbard U, it put 14 formation energies 0.1 eV per atom below their measured enthalpies, and made volumes 5% too small, on average. Its competing phases and elements may have used any of our builds. Put on one zero, their energies agreed within 0.13 meV per atom in nine of ten, but about one magnetic run in fifty ended in another state."}, "notes": ["The hull is built from a list of measured and predicted phases of these elements, in the same method. Most of those were relaxed by a learned potential and then loosely by DFT, which in a few left the potential's cell as it was.", "The formation energy leaves out zero-point energy, which matters with so much hydrogen.", "The cohesive energy is relative to free atoms, and not to free molecules.", "An organic compound can lie far above the hull and still keep, since its bonds change only over high barriers.", "The groups are judged by their atoms' distances, and leave out bonds to metals.", "A label such as C1 counts that element's sites, in the structure's order.", "The formation energy is relative to graphite, H₂ molecules, O₂ molecules, N₂ molecules and orthorhombic S₈.", "Our list of phases has no other structure of this formula, so none was compared.", "In a crystal of molecules, the gap in r²SCAN+rVV10 was typically 35 to 45% narrower than by G₀W₀ in our tests."], "structure": {"cell": {"a": 7.983, "b": 9.938, "c": 10.564, "beta": 100.34}, "sites": [["C", "4e", 0.0351, 0.0322, 0.2325], ["C", "4e", 0.0773, 0.0596, 0.8277], ["C", "4e", 0.1579, 0.607, 0.607], ["C", "4e", 0.2264, 0.7133, 0.9583], ["C", "4e", 0.291, 0.6672, 0.5428], ["H", "4e", 0.0272, 0.1124, 0.3], ["H", "4e", 0.1274, 0.743, 0.878], ["H", "4e", 0.1732, 0.6364, 0.0128], ["H", "4e", 0.2097, 0.0708, 0.821], ["H", "4e", 0.3318, 0.6691, 0.9196], ["H", "4e", 0.3416, 0.5894, 0.4864], ["H", "4e", 0.399, 0.6972, 0.6159], ["O", "4e", 0.3387, 0.1815, 0.3296], ["O", "4e", 0.4928, 0.5085, 0.2647], ["N", "4e", 0.0008, 0.1445, 0.9042], ["N", "4e", 0.1882, 0.0015, 0.1922], ["N", "4e", 0.1987, 0.1185, 0.5637], ["N", "4e", 0.2743, 0.2135, 0.5828], ["N", "4e", 0.3662, 0.1842, 0.0927], ["S", "4e", 0.3636, 0.0949, 0.2268]], "relaxed_in": "r²SCAN+rVV10", "before_relaxation": {"source": "a measured one from the Crystallography Open Database", "space_group": "P2_1/c", "cell": {"a": 8.082, "b": 10.073, "c": 10.729, "beta": 100.38}, "sites": [["C", "4e", 0.0366, 0.0362, 0.2316], ["C", "4e", 0.0742, 0.054, 0.8241], ["C", "4e", 0.1561, 0.6084, 0.6135], ["C", "4e", 0.2215, 0.7085, 0.973], ["C", "4e", 0.2869, 0.6715, 0.5522], ["H", "4e", 0.0167, 0.1074, 0.2851], ["H", "4e", 0.13, 0.7358, 0.905], ["H", "4e", 0.1794, 0.6425, 0.0268], ["H", "4e", 0.189, 0.0567, 0.8152], ["H", "4e", 0.3127, 0.6696, 0.936], ["H", "4e", 0.3295, 0.6055, 0.4974], ["H", "4e", 0.3823, 0.6991, 0.6185], ["O", "4e", 0.3378, 0.1818, 0.3224], ["O", "4e", 0.4989, 0.5037, 0.2587], ["N", "4e", 0.0007, 0.1433, 0.8965], ["N", "4e", 0.1883, 0.0027, 0.1937], ["N", "4e", 0.2125, 0.13, 0.5589], ["N", "4e", 0.2842, 0.2239, 0.58], ["N", "4e", 0.3734, 0.1712, 0.0927], ["S", "4e", 0.363, 0.0915, 0.2261]]}}, "values": {"formation_energy_eV_per_atom": -0.077, "energy_above_hull_meV_per_atom": 360, "cohesive_energy_eV_per_atom": 4.46, "band_gap_eV": 3.15, "gap_is_direct": false, "least_direct_gap_eV": 3.17, "density_g_per_cm3": 1.62, "volume_Å3_per_atom": 10.31, "magnetic_order": "none", "covalent_groups_of_non_metals_per_formula_unit": {"C5H7N5O2S": 1}, "dimensions_of_bonding": 0, "is_polar": false, "nearest_neighbours_Å": {"C–H": 1.08, "N–N": 1.12, "C–N": 1.31, "O–S": 1.42}, "neighbours": {"C1 and C2": "1 H at 1.08 Å, 1 C at 1.36 Å and 1 N at 1.38 to 1.40 Å (C–C–N 105 to 111°)", "C3": "2 N at 1.31 and 1.40 Å and 1 C at 1.48 Å", "C4": "3 H at 1.09 Å and 1 C at 1.52 Å", "C5": "2 H at 1.09 and 1.10 Å (105° apart) and 2 C at 1.48 and 1.52 Å (C–C–C 113°)", "H1, H2, H3, H4, H5, H6 and H7": "1 C at 1.08 to 1.10 Å", "O1 and O2": "1 S at 1.42 to 1.43 Å", "N1": "2 C at 1.31 and 1.38 Å (107° apart)", "N2": "2 C at 1.40 Å (108° apart) and 1 S at 1.66 Å", "N3": "1 N at 1.12 Å", "N4": "2 N at 1.12 and 1.25 Å (173° apart)", "N5": "1 N at 1.25 Å and 1 S at 1.67 Å (N–N–S 114°)", "S": "2 O at 1.42 and 1.43 Å (122° apart) and 2 N at 1.66 and 1.67 Å"}, "lowest_mixture_of_other_formulas": [{"formula": "NH4CH2O2N", "space_group": "Ibam", "share_of_atoms": 0.432, "formation_energy_eV_per_atom": -0.731, "structure_is_from": "the Materials Project"}, {"formula": "C", "share_of_atoms": 0.211}, {"formula": "N2", "space_group": "P4_2/mnm", "share_of_atoms": 0.143, "formation_energy_eV_per_atom": -0.047, "structure_is_from": "the Materials Project"}, {"formula": "(NH4)2S5", "space_group": "P2_1/c", "share_of_atoms": 0.134, "formation_energy_eV_per_atom": -0.3, "structure_is_from": "the Materials Project"}, {"formula": "(NH4)2SO4", "space_group": "Pna2_1", "share_of_atoms": 0.08, "formation_energy_eV_per_atom": -0.92, "structure_is_from": "the Materials Project"}], "energy_above_that_mixture_meV_per_atom": 360}, "measured": ["Measured at 173 K: a = 8.082 Å, b = 10.073 Å, c = 10.729 Å and β = 100.38° (Laus et al., Crystals, 2012; COD 1508378). The relaxed volume is 4.0% smaller. In the measured cell, the relaxed fractional coordinates put every atom but H within 0.18 Å of its measured place, and every H within 0.30 Å. A measured place of H is often rough, above all where it was found with X-rays, which hardly see H and put it too near the atom that it is bonded to.", "Measured: volume 10.74 Å³/atom (173 K, diffraction)."], "notes_on_the_results": {"notes": ["DFT reaches this structure both by itself and after a learned potential has taken the relaxation's first steps. No distortion of lower symmetry was looked for, except any that an order of spins or orbitals brings, so the crystal may be unstable against one.", "The strongest bonds, judged by their lengths, form separate C₅H₇O₂N₅S groups, and the shortest contact between those is H–O at 2.40 Å. Between atoms other than H it is O–N at 2.83 Å.", "No moments survive from a start with parallel spins.", "The band gap is indirect, from the zone-boundary point k = (0.5, 0, 0) to the zone-boundary point k = (0, 0.5, 0). The least direct gap lies at the zone-boundary point k = (0.5, 0, 0). Here k is in the reciprocal axes of the conventional cell."]}, "run_times": {"relaxation_and_ground_state": ["The learned potential PET-MAD, first guess at the structure, which DFT may not use (80 atoms): 40 s on 4 vCPUs (AMD EPYC).", "r²SCAN+rVV10 single point, 2 runs (80 atoms, 12 k-points, spin-polarised): 16 to 18 s each on 16 vCPUs (Intel Xeon).", "r²SCAN+rVV10 relaxation, 4 runs (80 atoms): from 24 s (12 k-points, 7 steps) to 50 s (12 k-points, 15 steps) on 16 vCPUs (Intel Xeon), summing to 2.6 min.", "r²SCAN+rVV10 single point with band energies, 2 runs (80 atoms, 12 k-points): 21 s (bands at 35 k-points) and 31 s (bands at 61 k-points) on 16 vCPUs.", "Together these used 67 vCPU-minutes."]}}